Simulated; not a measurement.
{"formula": "Zr10NiSnSb4", "space_group": "I422", "property": "Mössbauer parameters", "of": {"nucleus": "119Sn"}, "method": {"name": "r²SCAN", "program": "dft", "known_error": "In our tests its isomer shifts missed 27 measured ones by 0.12 mm/s on average, and its splittings were typically a quarter off, and too large for tin(II)."}, "notes": ["The parameters are for atoms at rest. Velocities are for the γ ray of 23.87 keV. The splitting has the sign of eQVzz, for the excited level's tabulated quadrupole moment Q of −132 mb (Stone, IAEA, INDC(NDS)-0833, 2021).", "The hyperfine field rests on the calculated magnetic order, leaves out its orbital and dipolar parts, and isn't given as a value. At Sb in Pd₂MnSb it was 15% too large (Phys. Rev. C 13, OSTI 7362589).", "The isomer shift is against CaSnO₃ or SnO₂, from the density at the nucleus by a straight line that is fitted to the measured shifts of 27 sites. How well it ranks similar crystals hasn't been tested.", "Spin–orbit coupling is left out, which can move the gradients at and beside Sn and Sb. In our tests it moved some heavy elements' by next to nothing, and Bi's in Bi₂Se₃ by over half.", "The gradients are those of the magnetic state, whose order, uneven filling of the orbitals or slight distortion can give a site a gradient or an asymmetry that the structure's symmetry forbids."], "caution": "The crystal's structure or ground state is in some doubt; see the notes after the results.", "values": {"sites": {"Sn": {"isomer_shift_mm_per_s": 1.64, "quadrupole_splitting_mm_per_s": -0.82, "Vzz_1e21_V_per_m2": 9.86, "asymmetry": 0, "Vzz_axis": "along c (towards a neighbouring Ni)", "contact_hyperfine_field_T": null}}}, "structure": {"cell": {"a": 11.153, "c": 5.545}, "sites": [["Zr", "4c", 0, 0.5, 0], ["Zr", "16k", 0.0769, 0.2156, 0.2423], ["Ni", "2a", 0, 0, 0], ["Sn", "2b", 0, 0, 0.5], ["Sb", "8j", 0.1632, 0.6632, 0.25]], "relaxed_in": "r²SCAN", "starting_structure": "a calculated one from the Materials Project"}, "ground_state": {"method": "r²SCAN", "program": "dft", "energy_above_hull_meV_per_atom": 21, "magnetic_order": "antiferromagnetic", "kind_of_order_is_decided_in_this_method": false}, "notes_on_the_results": {"notes": ["At Sn the calculation gives a contact hyperfine field of zero.", "By Löwdin's projections, Sn's valence shell holds 1.30 s and 3.21 p electrons, of which the p orbital along the axis of Vzz holds 1.03 electrons, and the two across it 1.09 each on average. These counts move charge from anions to cations, so they compare only between sites with like neighbours, and to about 0.03 electron. In our tests an imbalance of under 0.2 electron followed the gradient poorly. In a few test crystals an s electron was worth about +3.6 mm/s of shift, and a p electron −0.4.", "The remaining notes are on the crystal's structure and ground state.", "The magnetic order is undecided, since the lowest states are too close to rank with confidence. Only some starts reach its moments, and DFT often gives such a metal moments that the real one lacks, so this one's may not be real."]}, "run_times": {"this_property": ["r²SCAN single point with electric field gradients, 2 runs (32 atoms, spin-polarised): 10 min (72 k-points) and 18 min (144 k-points) on 16 vCPUs (Intel Xeon).", "r²SCAN single point (32 atoms, 180 k-points, spin-polarised): 25 min on 16 vCPUs (Intel Xeon).", "Together these used 14 vCPU-hours."]}}